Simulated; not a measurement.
{"title": "H₂O(g) → OH* + H*, at two bonded surface atoms (bare Si and bare Si) on otherwise H-covered Si(110)", "sort": "dissociative adsorption", "process": "epitaxy on Si from the vapour, or its doping, pretreatment or contamination", "equation": "H₂O(g) → OH* + H*", "surface": "H-covered Si(110): unreconstructed. Each dangling bond bears H, except at the reacting site. The site is two bonded surface atoms (Si and Si), which are bare. What it costs to uncover a site isn't counted. In the equation, * marks a group on the surface.", "molecules": ["water"], "series": [{"series": "dissociative adsorption, as the reaction changes (crystal: Si; face: (110); cover of the other sites: H; at two bonded surface atoms (bare Si and bare Si))", "what_changes": "the reaction", "here": "H₂O(g) → OH* + H*"}, {"series": "dissociative adsorption, as the face changes (reaction: H₂O(g) → OH* + H*; crystal: Si; cover of the other sites: H)", "what_changes": "the face", "here": "(110), at two bonded surface atoms (bare Si and bare Si)"}, {"series": "dissociative adsorption, as the crystal changes (reaction: H₂O(g) → OH* + H*; face: (110); cover of the other sites: H; site: two bonded surface atoms)", "what_changes": "the crystal", "here": "Si, at two bonded surface atoms (bare Si and bare Si)"}, {"series": "dissociative adsorption, as the site changes (reaction: H₂O(g) → OH* + H*; crystal: Si; face: (110); cover of the other sites: H)", "what_changes": "the site", "here": "at two bonded surface atoms (bare Si and bare Si)"}], "method": {"slab": "The slab has 5 atomic layers, and was built at the bulk's r²SCAN+rVV10 lattice constants. Its lowest layer is held, as is the underside's ending of H. The top's reconstruction and cover were chosen, and weren't tested against others. For this record DFT relaxed all but the 24 held atoms of the slab's 82 (Si₆₀H₂₂), in a periodic cell of 11.53 by 10.87 Å at 90° (1.25 nm²) that is 22.5 Å high.", "dft": "Plane-wave PAW DFT in our DFT code, with a cutoff of 540 eV (around which the plane waves fade out), a 2×2 mesh of k-points shifted from Γ by 0.5 and 0.5 of a step, Gaussian smearing of 0.02 eV and a dipole correction. Each gas is one molecule in a box, at the same cutoff. Structures were converged on r²SCAN+rVV10's own forces, to 0.03 eV/Å unless a doubt says otherwise, by our optimiser, in which a learned potential only chooses the next point. Each energy is then a single point with a search for lower electronic states, magnetic ones included. The values in HSE06-D3(BJ), rev-vdW-DF2 and RPBE are such single points on r²SCAN+rVV10's structures, and not those methods' own minima or saddles. RPBE has no dispersion term, so can put a state that dispersion binds, as it does a large adsorbed molecule, far too high.", "search": "Paths were searched with the potential PET-MAD (PET-MAD-S 1.6, learned from r²SCAN without spin), with D3(BJ) added. From 2 choices of reacting atoms it relaxed 109 poses with the bonds half made, tried to climb from 15 of them to saddles, and drove the bonds from 10 other starts, and found 23 paths, repeats included. 3 of the lowest paths were then tried in DFT. The record gives one that runs downhill from the gas if there is one, and otherwise the lowest, preferring those without side reactions. Each saddle has a negative curvature in DFT, and was followed down on both sides. A lower path, or another reaction altogether, may exist. Any barrier between the gas and the path's start wasn't searched for in DFT.", "clusters": "A value “on a cluster” is the slab's in HSE06-D3(BJ), plus the named method's less HSE06-D3(BJ)'s on H14OSi6, which is cut from each structure around the reacting atoms, with H on its 10 cut bonds. A gas is its own cluster. Those runs are our DFT code's, all-electron and scalar-relativistic, with the functionals in x2c-TZVPPall with added diffuse functions, and with no counterpoise correction. CCSD(T) is on restricted Hartree–Fock orbitals, with a frozen core and frozen natural orbitals, in x2c-TZVPPall, and MP2 adds the step to x2c-QZVPPall with diffuse functions, without extrapolating. Whatever the cluster leaves out, such as most of a molecule's binding by dispersion, stays the hybrid's. As a test of the cut, the change from r²SCAN+rVV10 to HSE06-D3(BJ) in the barrier differs by 0.00 eV between cluster and slab, or 0% of that value.", "zero_point_terms": "They are harmonic, from the vibrations of 11 atoms at and around the reacting bonds, with all the others held. Each is for r²SCAN+rVV10's own states, and needn't suit a method whose value is between others.", "warnings": "The optimiser's points go through the program's interface for dynamics, which can warn of a trajectory's energy whenever the search jumps to an unrelated structure. A real change of electronic state at a given structure shows against its single point, and is then listed as a doubt."}, "known_errors": ["This sort of step missed our check against measurements. Against 3 measured activation energies of hydrides' and HCl's sticking on Si(001) and Ge(001), with zero-point terms added and the lowest of our mechanisms for each, r²SCAN+rVV10 was off by 0.33 eV on average (98% of their mean size), and too low in each. On the same structures the error was 0.26 eV (77%) in HSE06-D3(BJ), 0.21 eV (62%) in rev-vdW-DF2, 0.19 eV (57%) in RPBE. An apparent activation energy of sticking is only a rough measure of the saddle's energy from the gas.", "In 94 random steps of this kind, a second search with two to four times the tries found a path more than 0.1 eV lower, or one with no barrier, in 6, where barriers averaged 1.0 eV. Six slower ones hadn't ended, and neither search can find a mechanism that wasn't among its routes.", "On our structures, mostly of non-metals, VASP's single points repeated 133 of r²SCAN+rVV10's barriers to 0.008 eV on average (1% of their mean size), and 159 reaction energies to 0.012 eV (1%). A finer k-mesh moved such values by under 0.01 eV on average (under 1%), and by 0.17 eV at most.", "Energies are electronic ones, extrapolated to no smearing, with no zero-point, thermal or entropy terms and no spin–orbit coupling. They hold for this slab and coverage, and the slab's size wasn't varied for this case."], "reacting_bonds": {"site_and_mechanism": "OH goes to a surface Si atom and H to the other", "bonds_to_form": ["O83–Si5", "H84–Si2"], "bonds_to_break": ["O83–H84"]}, "outcome": "One saddle was found on the path.", "values": [{"quantity": "barrier", "definition": "The energy of the saddle less that of the adsorbed complex. The path itself starts 0.05 eV above the latter, and no barrier between those two was calculated.", "eV": {"r²SCAN+rVV10": 0.52, "CCSD(T) on a cluster": 0.69, "HSE06-D3(BJ)": 0.62, "rev-vdW-DF2": 0.54, "RPBE": 0.53, "ωB97M-V on a cluster": 0.74}, "agreement": "The slab's 3 methods with dispersion span 0.10 eV, or 19% of r²SCAN+rVV10's value.", "zero_point_term_to_add_eV": {"r²SCAN+rVV10": -0.15}}, {"quantity": "saddle's energy from the gas", "definition": "The energy of the saddle less that of the reactants apart. It's negative where the saddle lies below the gas's level.", "eV": {"r²SCAN+rVV10": -0.44, "CCSD(T) on a cluster": -0.16, "HSE06-D3(BJ)": -0.27, "rev-vdW-DF2": -0.3, "RPBE": 0.11, "ωB97M-V on a cluster": -0.23}, "agreement": "The slab's 3 methods with dispersion agree on the sign, and span 0.17 eV, or 39% of r²SCAN+rVV10's value. RPBE, without dispersion, has the opposite sign to r²SCAN+rVV10.", "zero_point_term_to_add_eV": {"r²SCAN+rVV10": -0.04}}, {"quantity": "reverse barrier", "definition": "The energy of the saddle less that of the path's end.", "eV": {"r²SCAN+rVV10": 2.47, "CCSD(T) on a cluster": 2.66, "HSE06-D3(BJ)": 2.45, "rev-vdW-DF2": 2.33, "RPBE": 2.36, "ωB97M-V on a cluster": 2.64}, "agreement": "The slab's 3 methods with dispersion span 0.14 eV, or 6% of r²SCAN+rVV10's value.", "zero_point_term_to_add_eV": {"r²SCAN+rVV10": -0.06}}, {"quantity": "adsorption energy", "definition": "The energy of the adsorbed complex less that of the reactants apart. It's negative where the gas binds, before it reacts. Only places near the reacting sites were searched.", "eV": {"r²SCAN+rVV10": -0.96, "CCSD(T) on a cluster": -0.85, "HSE06-D3(BJ)": -0.89, "rev-vdW-DF2": -0.84, "RPBE": -0.42, "ωB97M-V on a cluster": -0.97}, "agreement": "The slab's 3 methods with dispersion agree on the sign, and span 0.12 eV, or 12% of r²SCAN+rVV10's value. RPBE, without dispersion, has the same sign as r²SCAN+rVV10.", "zero_point_term_to_add_eV": {"r²SCAN+rVV10": 0.11}}, {"quantity": "reaction energy", "definition": "The energy of the path's end less that of the reactants apart. It's negative where the step releases energy. The product is the minimum in which this path ends, and may not be the lowest.", "eV": {"r²SCAN+rVV10": -2.91, "CCSD(T) on a cluster": -2.82, "HSE06-D3(BJ)": -2.73, "rev-vdW-DF2": -2.63, "RPBE": -2.25, "ωB97M-V on a cluster": -2.87}, "agreement": "The slab's 3 methods with dispersion agree on the sign, and span 0.28 eV, or 10% of r²SCAN+rVV10's value. RPBE, without dispersion, has the same sign as r²SCAN+rVV10.", "zero_point_term_to_add_eV": {"r²SCAN+rVV10": 0.02}}], "rate_constants": {"about": "log₁₀ of rates in s⁻¹ over one saddle at one site, by harmonic transition-state theory. Each takes its method's energies, and r²SCAN+rVV10's quantum vibrations of the atoms that the zero-point terms cover, with those under 50 cm⁻¹ raised to that. The spread is that of the methods with dispersion. It isn't the whole error, since tunnelling, other paths, anharmonic motion and the other atoms' entropy are left out. None is given where a barrier is too low for the theory, or from a molecule that the method binds by under 3kT. They haven't been checked against measurements, and aren't rates of growth or etching.", "tables": [{"of": "From the gas over the saddle. It's for a free site and an ideal gas at 1 Torr, and holds while adsorbed molecules mostly desorb again. None is given where they would mostly fill the site.", "rates": [{"celsius": 400, "log10_per_second": {"r²SCAN+rVV10": null, "CCSD(T) on a cluster": 3.5, "HSE06-D3(BJ)": 4.4, "rev-vdW-DF2": 4.5, "RPBE": 1.4, "ωB97M-V on a cluster": 4.0}}, {"celsius": 600, "log10_per_second": {"r²SCAN+rVV10": 4.8, "CCSD(T) on a cluster": 3.2, "HSE06-D3(BJ)": 3.8, "rev-vdW-DF2": 4.0, "RPBE": 1.6, "ωB97M-V on a cluster": 3.6}, "spread_in_decades": 1.6}, {"celsius": 800, "log10_per_second": {"r²SCAN+rVV10": 4.3, "CCSD(T) on a cluster": 3.0, "HSE06-D3(BJ)": 3.6, "rev-vdW-DF2": 3.7, "RPBE": 1.8, "ωB97M-V on a cluster": 3.4}, "spread_in_decades": 1.3}, {"celsius": 1000, "log10_per_second": {"r²SCAN+rVV10": 4.1, "CCSD(T) on a cluster": 3.0, "HSE06-D3(BJ)": 3.4, "rev-vdW-DF2": 3.5, "RPBE": 1.9, "ωB97M-V on a cluster": 3.3}, "spread_in_decades": 1.1}]}, {"of": "From the adsorbed complex over the saddle. The molecule can desorb instead, so this doesn't rank gases by how readily they react.", "rates": [{"celsius": 400, "log10_per_second": {"r²SCAN+rVV10": 9.9, "CCSD(T) on a cluster": 8.7, "HSE06-D3(BJ)": 9.2, "rev-vdW-DF2": 9.8, "RPBE": 9.8, "ωB97M-V on a cluster": 8.3}, "spread_in_decades": 1.6}, {"celsius": 600, "log10_per_second": {"r²SCAN+rVV10": 10.6, "CCSD(T) on a cluster": 9.6, "HSE06-D3(BJ)": 10.0, "rev-vdW-DF2": 10.5, "RPBE": 10.5, "ωB97M-V on a cluster": 9.3}, "spread_in_decades": 1.3}, {"celsius": 800, "log10_per_second": {"r²SCAN+rVV10": 11.0, "CCSD(T) on a cluster": 10.2, "HSE06-D3(BJ)": 10.6, "rev-vdW-DF2": 10.9, "RPBE": 11.0, "ωB97M-V on a cluster": 10.0}, "spread_in_decades": 1.0}, {"celsius": 1000, "log10_per_second": {"r²SCAN+rVV10": 11.3, "CCSD(T) on a cluster": 10.7, "HSE06-D3(BJ)": 10.9, "rev-vdW-DF2": 11.2, "RPBE": null, "ωB97M-V on a cluster": 10.5}, "spread_in_decades": 0.8}]}, {"of": "Backwards from the path's end over the saddle.", "rates": [{"celsius": 400, "log10_per_second": {"r²SCAN+rVV10": -5.3, "CCSD(T) on a cluster": -6.7, "HSE06-D3(BJ)": -5.2, "rev-vdW-DF2": -4.2, "RPBE": -4.5, "ωB97M-V on a cluster": -6.5}, "spread_in_decades": 2.5}, {"celsius": 600, "log10_per_second": {"r²SCAN+rVV10": -1.1, "CCSD(T) on a cluster": -2.2, "HSE06-D3(BJ)": -1.0, "rev-vdW-DF2": -0.3, "RPBE": -0.5, "ωB97M-V on a cluster": -2.1}, "spread_in_decades": 1.9}, {"celsius": 800, "log10_per_second": {"r²SCAN+rVV10": 1.5, "CCSD(T) on a cluster": 0.6, "HSE06-D3(BJ)": 1.6, "rev-vdW-DF2": 2.2, "RPBE": 2.0, "ωB97M-V on a cluster": 0.7}, "spread_in_decades": 1.6}, {"celsius": 1000, "log10_per_second": {"r²SCAN+rVV10": 3.3, "CCSD(T) on a cluster": 2.5, "HSE06-D3(BJ)": 3.4, "rev-vdW-DF2": 3.9, "RPBE": 3.7, "ωB97M-V on a cluster": 2.6}, "spread_in_decades": 1.4}]}]}, "notes": ["HSE06-D3(BJ)'s values, and those on a cluster that build on them, are less sure, since the program warned of the saddle (dispersion reference change)."], "states": {"about": "All of these are r²SCAN+rVV10's, unless a key names another method. An atom's number is its place in the cell, and a bonded neighbour is any atom within about 1.3 times the sum of the covalent radii, which at a saddle can be a mere contact. Energies count from the surface before the step, with any arriving gas far away. An imaginary wavenumber is from DFT's curvature along a direction that the optimiser's model gave, so its size is a lower limit. Stiff vibrations are the harmonic ones above 1300 cm⁻¹, of the atoms around the reacting bonds alone. Bader's charges are left out where their basins were doubtful, and on a slab with covalent bonds between like atoms, where their signs can mislead. Löwdin's are on another scale, and are too positive by the electrons that their orbitals miss, as their mean shows. A slab's gap and edges are those of the whole thin slab at its k-points, surface states and underside included, so they aren't the material's own. Those points omit Γ, so they can overstate even the slab's gap, and serve only to compare states. Where a molecule has no bound empty level, its LUMO is a state of its box. The dipole is the whole cell's, and is positive where its positive end is on top.", "in_order": [{"state": "the surface before the step", "is": "a minimum", "stiff_vibrations_per_cm": [2137, 2160], "bonded_neighbours_Å": {"Si2": "Si5 2.28, Si4 2.37, Si14 2.41", "Si5": "Si2 2.28, Si17 2.32, Si3 2.34"}, "loewdin_charges_e": {"Si2": -0.14, "Si5": 0.22, "mean of all atoms": 0.04}, "gap_eV": {"r²SCAN+rVV10": 0.99, "HSE06-D3(BJ)": 1.41}, "band_edges_from_the_vacuum_eV": {"r²SCAN+rVV10": {"highest_filled": -5.14, "lowest_empty": -4.15}, "HSE06-D3(BJ)": {"highest_filled": -5.35, "lowest_empty": -3.95}}, "dipole_e_Å": -0.07}, {"state": "the arriving gas", "is": "a molecule of H₂O", "lengths_Å": {"O83–H84": 0.96}, "stiff_vibrations_per_cm": [1642, 3812, 3915], "bonded_neighbours_Å": {"O83": "H84 0.96, H85 0.96", "H84": "O83 0.96"}, "loewdin_charges_e": {"O83": -0.73, "H84": 0.43, "mean of all atoms": 0.04}, "homo_lumo_gap_eV": {"r²SCAN+rVV10": 7.22, "HSE06-D3(BJ)": 7.97}}, {"state": "the adsorbed complex", "is": "a minimum off the path, the lowest that was found with the gas whole, which may lie at another site", "energy_eV": -0.96, "lengths_Å": {"O83–H84": 0.98, "O83–Si2": 1.95, "H84–Si2": 2.49}, "stiff_vibrations_per_cm": [1617, 2102, 2150, 3458, 3509], "bonded_neighbours_Å": {"Si2": "O83 1.95, Si5 2.33, Si14 2.34, Si4 2.35", "O83": "H84 0.98, H85 0.98, Si2 1.95", "H84": "O83 0.98"}, "loewdin_charges_e": {"Si2": 0.4, "O83": -0.56, "H84": 0.43, "mean of all atoms": 0.04}, "gap_eV": {"r²SCAN+rVV10": 1.6, "HSE06-D3(BJ)": 2.01}, "dipole_e_Å": 0.12, "other_bonds_since_the_reactants": "Si2–O83 formed"}, {"state": "the path's start", "is": "a minimum", "energy_eV": -0.91, "lengths_Å": {"O83–Si5": 1.96, "H84–Si2": 2.94, "O83–H84": 0.97}}, {"state": "the saddle", "is": "a saddle", "energy_eV": -0.44, "lengths_Å": {"O83–Si5": 1.82, "H84–Si2": 1.88, "O83–H84": 1.26}, "angles_deg": {"H84–O83–Si5": 82, "O83–H84–Si2": 128}, "imaginary_wavenumber_per_cm": 1306, "stiff_vibrations_per_cm": [2114, 2148, 3663], "bonded_neighbours_Å": {"Si2": "H84 1.88, Si5 2.31, Si14 2.35, Si4 2.35", "Si5": "O83 1.82, Si2 2.31, Si17 2.32, Si3 2.34", "O83": "H85 0.97, Si5 1.82", "H84": "Si2 1.88"}, "loewdin_charges_e": {"Si2": -0.23, "Si5": 0.47, "O83": -0.62, "H84": 0.25, "mean of all atoms": 0.04}, "gap_eV": {"r²SCAN+rVV10": 1.89, "HSE06-D3(BJ)": 2.32}, "dipole_e_Å": 0.06}, {"state": "the path's end", "is": "a minimum", "energy_eV": -2.91, "lengths_Å": {"O83–Si5": 1.66, "H84–Si2": 1.5, "O83–H84": 3.76}, "stiff_vibrations_per_cm": [2139, 2145, 2149, 3781], "bonded_neighbours_Å": {"Si2": "H84 1.50, Si4 2.35, Si14 2.35, Si5 2.35", "Si5": "O83 1.66, Si3 2.34, Si2 2.35, Si17 2.36", "O83": "H85 0.96, Si5 1.66", "H84": "Si2 1.50"}, "loewdin_charges_e": {"Si2": 0.09, "Si5": 0.63, "O83": -0.74, "H84": -0.05, "mean of all atoms": 0.04}, "gap_eV": {"r²SCAN+rVV10": 2.06, "HSE06-D3(BJ)": 2.5}, "dipole_e_Å": -0.05}]}, "structures": {"about": "Positions in Å of the reacting groups and the atoms that hold them, with the vacuum along +z. The slab is periodic in its plane, so two bonded atoms may be printed a cell apart. The minima and saddles are r²SCAN+rVV10's.", "the path's start": "Si2 3.81 1.13 15.15; Si3 7.66 1.40 14.86; Si4 2.01 2.65 14.86; Si5 5.60 2.52 14.65; Si14 3.85 0.04 13.05; Si17 5.76 4.10 12.93; O83 5.49 3.69 16.22; H84 4.97 3.21 16.88; H85 5.01 4.54 16.04", "the saddle": "Si2 3.83 1.25 14.98; Si3 7.68 1.37 14.83; Si4 1.98 2.69 14.83; Si5 5.69 2.59 14.66; Si14 3.83 -0.05 13.02; Si17 5.78 4.16 12.95; O83 5.41 3.16 16.37; H84 4.67 2.14 16.41; H85 4.84 3.94 16.45", "the path's end": "Si2 3.85 1.36 14.88; Si3 7.68 1.37 14.89; Si4 1.93 2.70 14.88; Si5 5.77 2.72 14.90; Si14 3.84 0.00 12.96; Si17 5.77 4.07 12.96; O83 5.84 3.66 16.27; H84 3.84 0.48 16.09; H85 5.15 4.32 16.38"}, "run_times": ["relaxations with the learned potential PET-MAD and D3(BJ) (82 atoms): 29 s on 8 vCPUs (AMD EPYC).", "search for the step's paths with the learned potential PET-MAD and D3(BJ) (85 atoms): 2,980 s on 16 vCPUs (AMD EPYC).", "r²SCAN+rVV10 relaxation in our DFT code, with the learned potential PET-MAD choosing the steps, 4 runs (82 to 85 atoms): 44 to 83 s each on 16 vCPUs (AMD EPYC, Intel Xeon).", "r²SCAN+rVV10 single point in our DFT code, with a search for lower electronic states, 7 runs (82 to 85 atoms): 58 to 111 s each on 16 vCPUs (AMD EPYC).", "r²SCAN+rVV10 relaxation of a molecule in our DFT code, with the learned potential PET-MAD choosing the steps (3 atoms): 17 s on 8 vCPUs (AMD EPYC).", "r²SCAN+rVV10 single point of a molecule in our DFT code, with a search for lower electronic states (3 atoms): 13 s on 8 vCPUs (AMD EPYC).", "r²SCAN+rVV10 search for saddles and their ends in our DFT code, with the learned potential PET-MAD choosing the steps (85 atoms): 487 s on 16 vCPUs (AMD EPYC).", "rev-vdW-DF2 single point of a molecule in our DFT code, with a search for lower electronic states (3 atoms): 9 s on 8 vCPUs (AMD EPYC).", "RPBE single point of a molecule in our DFT code, with a search for lower electronic states (3 atoms): 5 s on 8 vCPUs (AMD EPYC).", "HSE06-D3(BJ) single point of a molecule in our DFT code, with a search for lower electronic states (3 atoms): 10 s on 8 vCPUs (AMD EPYC).", "rev-vdW-DF2 single point in our DFT code, with a search for lower electronic states (82 atoms): 75 s on 16 vCPUs (AMD EPYC).", "RPBE single point in our DFT code, with a search for lower electronic states (82 atoms): 48 s on 16 vCPUs (AMD EPYC).", "HSE06-D3(BJ) single point in our DFT code, with a search for lower electronic states (82 atoms): 14 s on one H200.", "rev-vdW-DF2 single points on 3 structures in our DFT code, with a search for lower electronic states (85 atoms): 165 s on 16 vCPUs (AMD EPYC).", "RPBE single points on 3 structures in our DFT code, with a search for lower electronic states (85 atoms): 132 s on 16 vCPUs (Intel Xeon).", "HSE06-D3(BJ) single points on 3 structures in our DFT code, with a search for lower electronic states (85 atoms): 53 s on one H200.", "r²SCAN+rVV10 force constants by finite differences in our DFT code, 4 runs (82 to 85 atoms): 500 to 741 s each on 16 vCPUs (AMD EPYC, Intel Xeon).", "r²SCAN+rVV10 force constants by finite differences in our DFT code (3 atoms): 33 s on 8 vCPUs (AMD EPYC).", "single points of a molecule or a capped cluster in HSE06-D3(BJ), ωB97M-V, r²SCAN+rVV10, in a triple-zeta basis, in our DFT code, 5 runs (3 to 21 atoms): 4 to 30 s each on 8 vCPUs (AMD EPYC, Intel Xeon).", "CCSD(T) of a molecule or a capped cluster in a triple-zeta basis, with MP2 in a quadruple-zeta one, in our DFT code, 4 runs (18 to 21 atoms): 82 to 180 s each on 16 vCPUs (AMD EPYC, Intel Xeon).", "CCSD(T) of a molecule or a capped cluster in a triple-zeta basis, with MP2 in a quadruple-zeta one, in our DFT code (3 atoms): 6 s on 8 vCPUs (AMD EPYC)."]}